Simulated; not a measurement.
{"material": "amorphous Ge₃₃Sb₂₀Se₄₇", "nominal_atomic_percent": {"Ge": 33.0, "Sb": 20.0, "Se": 47.0}, "how_its_cells_were_made": "A learned potential (a NEP) cooled 6 melts of about 100 atoms (starting temperature 1200 K) at 0.7 K/ps, under 0.3 GPa, and another, PET-MAD, annealed them. VASP, in r²SCAN+rVV10 without spin, then relaxed each glass's atoms and volume at 0 K. The melts were cooled under a load, which was chosen to bring six trial glasses near their measured densities. So fast a quench leaves more disorder than a real glass has, and the composition may really crystallise or unmix.", "cell": "Number 1 of 6. One cell's values scatter about the glass's.", "atoms_in_the_cell": {"Ge": 33, "Sb": 20, "Se": 47}, "structure": {"method": "A learned potential's quench, last relaxed in r²SCAN+rVV10 by our DFT code.", "cubic_cell_side_angstrom": 14.024, "positions_angstrom": {"Ge": [[3.14, 13.06, 1.49], [13.66, 6.96, 3.12], [12.18, 2.02, 10.07], [3.1, 5.95, 6.86], [13.69, 8.81, 10.18], [8.13, 7.14, 2.74], [13.6, 3.58, 2.9], [2.44, 3.11, 12.52], [11.87, 13.11, 11.73], [13.11, 5.25, 8.23], [7.3, 3.36, 3.27], [13.29, 1.39, 6.68], [7.15, 1.34, 5.9], [0.25, 12.24, 4.51], [4.46, 9.98, 1.39], [13.61, 6.89, 13.31], [4.3, 5.83, 3.22], [9.9, 4.94, 5.42], [9.46, 4.85, 10.08], [2.09, 5.09, 1.89], [10.41, 4.87, 0.55], [5.31, 7.81, 4.43], [2.48, 9.39, 4.79], [2.27, 12.94, 7.74], [9.39, 2.87, 1.87], [11.34, 2.74, 5.45], [8.29, 11.91, 13.31], [10.42, 8.28, 8.57], [6.21, 8.43, 12.85], [10.35, 13.09, 5.11], [7.05, 4.04, 5.75], [10.05, 8.65, 12.32], [10.51, 13.22, 2.63]], "Sb": [[3.43, 0.73, 6.17], [2.23, 2.67, 8.89], [4.36, 12.44, 4.73], [6.95, 8.04, 9.33], [0.56, 1.57, 13.59], [11.97, 8.88, 6.34], [8.53, 1.61, 11.66], [4.83, 12.1, 11.64], [11.49, 0.84, 13.75], [2.65, 6.64, 10.64], [10.87, 3.13, 12.2], [5.72, 4.06, 11.5], [0.85, 4.37, 10.79], [12.51, 10.36, 1.28], [0.46, 0.34, 9.14], [6.75, 13.75, 3.74], [9.61, 9.33, 4.53], [0.3, 12.1, 11.11], [8.78, 0.43, 0.84], [5.86, 11.7, 7.17]], "Se": [[2.26, 10.71, 1.65], [4.21, 8.36, 6.48], [7.96, 9.42, 0.01], [8.74, 11.45, 5.8], [6.22, 0.19, 7.84], [13.3, 9.41, 3.59], [4.92, 9.47, 11.14], [7.27, 12.44, 11.05], [4.13, 1.89, 11.27], [9.64, 1.01, 6.4], [3.63, 4.51, 14.02], [0.53, 3.62, 6.9], [11.03, 3.64, 8.48], [7.42, 7.02, 5.19], [1.31, 11.01, 6.6], [11.34, 2.0, 3.13], [11.79, 7.28, 10.38], [0.56, 9.18, 12.3], [12.84, 10.79, 9.27], [8.84, 6.42, 8.17], [4.46, 4.42, 5.25], [12.33, 12.33, 6.12], [8.9, 9.82, 9.59], [12.82, 13.03, 2.15], [3.89, 11.52, 8.9], [11.48, 7.87, 0.32], [7.2, 3.05, 13.41], [10.23, 5.87, 3.14], [10.79, 13.94, 9.78], [12.89, 4.36, 0.65], [5.94, 9.82, 3.29], [1.34, 7.88, 8.73], [1.48, 7.11, 4.83], [12.08, 6.2, 6.03], [4.53, 5.72, 9.07], [5.56, 1.76, 2.66], [7.41, 6.75, 11.63], [5.39, 12.01, 0.47], [10.68, 11.21, 12.65], [10.04, 10.77, 2.24], [1.8, 13.33, 13.4], [7.46, 3.3, 9.6], [4.47, 7.83, 0.33], [6.45, 5.26, 1.99], [1.16, 1.85, 2.02], [0.99, 0.68, 4.99], [1.22, 7.38, 1.16]]}}, "density": {"method": "The volume that VASP's r²SCAN+rVV10 gave after the learned potential's quench.", "known_error": "It was about 4% under the measured density in 32 chalcogenide glasses and films.", "g_per_cm3": 5.14}, "thermal_conductivity": {"method": "Calculated by the harmonic theory of Allen and Feldman, in r²SCAN+rVV10 without spin, by our plane-wave PAW DFT code. That relaxed the cell's atoms again at its volume, to 0.003 eV/Å, and found its force constants by perturbation theory, at 300 eV and Γ. They were interpolated to 4×4×4 wavevectors. The long-ranged forces of the Born charges are left out in this cell, where the filled and empty levels at that k-point, which may be a defect's, lie within 0.5 eV, and the levels there are smeared by 0.05 eV. A mode's diffusivity sums its couplings to the others by the heat flux, and we gave that sum's delta function a Gaussian's standard deviation of 0.37 meV, which is four spacings of the lower half of the modes. The modes have Bose–Einstein statistics, and the structure is frozen at every temperature. Anharmonicity, the long free paths of sound waves, any electrons' heat and a film's interfaces are left out.", "known_error": "It usually reads low, and it failed its check on changes. For about 35 chalcogenide glasses and films at room temperature, it gave a median of about 0.75 of the measured value, and 0.6 to 1.15 for eight in ten. Most bulk selenides read about 0.7, as did Ge₂Sb₂Te₅, the best-measured film, while one laboratory's films and two Te-rich glasses mostly read high. It followed the changes among bulk Ge–Ga–Se glasses, but among like tellurides it did worse than assuming none. Other temperatures are unchecked, and many such glasses soften or crystallise below 600 K.", "at_300_k_w_per_m_k": 0.196, "along_x_y_and_z_at_300_k_w_per_m_k": [0.199, 0.197, 0.191], "by_temperature_w_per_m_k": {"100 K": 0.178, "150 K": 0.188, "200 K": 0.193, "250 K": 0.195, "300 K": 0.196, "400 K": 0.197, "500 K": 0.198, "600 K": 0.198}}, "run_times": ["r²SCAN+rVV10 relaxation, perturbation theory and Allen–Feldman sums in our DFT code (100 atoms): 885 s on 16 vCPUs (AMD EPYC)."]}